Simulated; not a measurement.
{"formula": "Sr4ZnTi3O12", "space_group": "Im-3m", "property": "Bader charges", "method": {"name": "r²SCAN, with Bader's analysis of the density", "program": "our DFT code", "known_error": "In our tests on over 100 crystals, our DFT code's and VASP's mean charges of an element differed by 0.01 e in the median, and by about 0.3 e at most, in perchlorates, where our DFT code's match a calculation with all the electrons."}, "notes": ["Sites are numbered by element in the order of the structure's list, and are given only where an element's atoms differ by 0.05 e or more.", "A Bader charge is not an oxidation state: in a salt it's usually smaller, and in an alloy it also counts how the atoms share the space.", "Our own script averages the atoms' charges, and gives any maximum of the density on a bond between two like atoms of a non-metal or metalloid to those atoms.", "Electrons between the atoms, as in an electride, count as an atom's unless the density has a maximum there.", "The remaining notes are on the crystal's structure and ground state.", "r²SCAN can give a metal moments that are too large, or that the real one lacks, and can choose the wrong order."], "caution": "The crystal's structure or ground state is in some doubt; see the notes after the results.", "values": {"mean_charges_e": {"Sr": 1.64, "Zn": 1.49, "Ti": 2.32, "O": -1.25}, "charges_of_unlike_sites_e": {"O1": -1.28, "O2": -1.22}, "mean_basin_volumes_Å3": {"Sr": 15.7, "Zn": 7.6, "Ti": 6.6, "O": 12.6}}, "structure": {"cell": {"a": 7.841}, "sites": [["Sr", "8c", 0.25, 0.25, 0.25], ["Zn", "2a", 0, 0, 0], ["Ti", "6b", 0, 0.5, 0.5], ["O", "12d", 0.25, 0, 0.5], ["O", "12e", 0.2567, 0, 0]], "relaxed_in": "r²SCAN", "starting_structure": "a calculated one from the Alexandria database"}, "ground_state": {"method": "r²SCAN", "program": "our DFT code", "energy_above_hull_meV_per_atom": 78, "magnetic_order": "ferromagnetic"}, "notes_on_the_results": {"notes": ["The remaining notes are on the crystal's structure and ground state.", "Its largest moments lie on anions, and r²SCAN could have missed a gap that needs a distortion, or an order of the orbitals or charges.", "The ground state's Fermi level lies about 0.6 eV below a gap of about 2.5 eV, with 2 holes between them for every 20 atoms. The crystal's carriers and moments are those of holes in its anions' p bands. A functional without exact exchange spreads such holes too far, and so can a hybrid on the same symmetric structure. A real crystal would probably trap them, on single anions or in bonds between two, and not be a magnetic metal."]}, "run_times": {"this_property": ["Our DFT code, r²SCAN single point with Bader charges (20 atoms, 8×8×8 k-mesh, spin-polarised): 35 s on 16 vCPUs (Intel Xeon)."]}}